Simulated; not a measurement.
{"formula": "KLiThTe3", "space_group": "Cmcm", "property": "band gap", "method": {"name": "HSE06, without phonons or spin–orbit coupling, but for the values that name the coupling", "program": "dft", "known_error": "In our tests on 150 semiconductors to which it gave 1 to 4 eV, HSE06 missed the measured gap by 0.3 eV on average, and was up to about 1 eV too narrow in ionic ones."}, "notes": ["HSE06's band edges were sought on its k-mesh, at points where the ground state's bands lie at or near their edges, and where its own levels pointed to a narrower gap. So a place that symmetry doesn't fix is usually taken from those bands, and is only rough.", "The change that spin–orbit coupling makes to the gap is from HSE06 made self-consistent with it.", "In our tests on 16 gaps under 4 eV, HSE06 with the coupling was 0.2 eV narrower than measured on average, and it can be 1 eV narrower in an ionic crystal.", "Coordinates of k are in the reciprocal axes of the conventional cell."], "structure": {"cell": {"a": 4.563, "b": 15.062, "c": 11.871}, "sites": [["K", "4c", 0, 0.2527, 0.25], ["Li", "4c", 0, 0.5338, 0.25], ["Th", "4a", 0, 0, 0], ["Te", "4c", 0, 0.9312, 0.25], ["Te", "8f", 0, 0.3647, 0.5579]], "relaxed_in": "r²SCAN+rVV10", "starting_structure": "a calculated one from the Open Quantum Materials Database"}, "values": {"band_gap_eV": 2.14, "gap_type": "indirect", "valence_top_at": "near k = (0.04, 0, 0.44)", "conduction_bottom_at": "zone-boundary point k = (0, 1, 0)", "least_direct_gap_eV": 2.32, "least_direct_gap_at": "near k = (0, 1, 0.14)", "band_gap_with_spin_orbit_eV": 1.92, "least_direct_gap_with_spin_orbit_eV": 2.09}, "ground_state": {"method": "r²SCAN+rVV10", "program": "dft", "energy_above_hull_meV_per_atom": 0, "band_gap_eV": 1.91, "band_gap_with_spin_orbit_eV": 1.73, "magnetic_order": "none"}, "run_times": {"this_property": ["HSE06 single point with band energies, 2 runs (12 atoms): 26 s (12 k-points, bands at 3 k-points) and 43 s (24 k-points, bands at 8 k-points) on 16 vCPUs (Intel Xeon).", "HSE06+SOC single point with band energies (12 atoms, 12 k-points, bands at 3 k-points): 2.4 min on 32 vCPUs (Intel Xeon).", "Together these used 95 vCPU-minutes."]}}